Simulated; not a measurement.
{"formula": "RbTlHg2Cl8", "space_group": "P-1", "property": "relaxed structure and formation energy", "method": {"name": "r²SCAN+rVV10", "program": "dft"}, "notes": ["The values with spin–orbit coupling rest on a further run, with no atom moved. All the others leave it out.", "The hull is built from a list of measured and predicted phases of these elements, in the same method. Most of those were relaxed by a learned potential and then loosely by DFT, which in a few left the potential's cell as it was.", "Without spin–orbit coupling, which lowers free atoms of Tl, Pb, Bi and Po, the cohesive energy is too high.", "A label such as Cl1 counts that element's sites, in the structure's order.", "The formation energy is relative to bcc Rb, hcp Tl, solid Hg and Cl₂ molecules.", "Our list of phases has no other structure of this formula, so none was compared.", "The gap of a halide in r²SCAN+rVV10 is typically 25 to 35% too narrow, by our tests."], "structure": {"cell": {"a": 6.446, "b": 6.622, "c": 8.794, "alpha": 69, "beta": 81.24, "gamma": 86.88}, "sites": [["Rb", "1a", 0, 0, 0], ["Tl", "1b", 0, 0, 0.5], ["Hg", "2i", 0.4851, 0.4557, 0.2426], ["Cl", "2i", 0.0925, 0.6878, 0.7672], ["Cl", "2i", 0.1975, 0.8058, 0.3313], ["Cl", "2i", 0.3464, 0.2268, 0.5085], ["Cl", "2i", 0.4409, 0.2466, 1.0049]], "relaxed_in": "r²SCAN+rVV10", "before_relaxation": {"source": "a calculated one from the Alexandria database", "space_group": "P-1", "cell": {"a": 6.834, "b": 6.938, "c": 9.129, "alpha": 71.36, "beta": 81.22, "gamma": 86.46}, "sites": [["Rb", "1a", 0, 0, 0], ["Tl", "1b", 0, 0, 0.5], ["Hg", "2i", 0.4905, 0.4616, 0.2482], ["Cl", "2i", 0.1234, 0.7325, 0.7482], ["Cl", "2i", 0.191, 0.8241, 0.3239], ["Cl", "2i", 0.3395, 0.2432, 0.4885], ["Cl", "2i", 0.4136, 0.269, 0.9814]]}}, "values": {"formation_energy_eV_per_atom": -1.096, "energy_above_hull_meV_per_atom": 50, "cohesive_energy_eV_per_atom": 2.36, "band_gap_eV": 2.26, "gap_is_direct": false, "least_direct_gap_eV": 2.36, "density_g_per_cm3": 4.67, "volume_Å3_per_atom": 28.86, "magnetic_order": "none", "formation_energy_with_spin_orbit_eV_per_atom": -1.086, "band_gap_with_spin_orbit_eV": 2.25, "least_direct_gap_with_spin_orbit_eV": 2.37, "dimensions_of_bonding": 3, "is_polar": false, "nearest_neighbours_Å": {"Hg–Cl": 2.35, "Tl–Cl": 2.47, "Rb–Cl": 3.17}, "neighbours": {"Rb": "8 Cl (2 at 3.17, 4 at 3.37 and 2 at 3.88 Å) [4 more Cl at 4.30 to 4.32 Å]", "Tl": "6 Cl (2 at 2.47, 2 at 2.64 and 2 at 2.78 Å) [TlCl₆ octahedron, uneven bonds, angles 85 to 95°]", "Hg": "5 Cl (2 at 2.35 to 2.36 and 3 at 2.83 to 3.13 Å, the nearest two 164° apart)", "Cl1 and Cl2": "1 Tl at 2.47 to 2.64 Å, 1 Hg at 2.83 to 3.13 Å and 1 Rb at 3.17 to 3.37 Å", "Cl3": "1 Hg at 2.35 Å and 1 Tl at 2.78 Å (Hg–Cl–Tl 111°)", "Cl4": "2 Hg at 2.36 and 2.94 Å (100° apart) and 2 Rb at 3.37 and 3.88 Å"}, "lowest_mixture_of_other_formulas": [{"formula": "RbHg5Cl11", "space_group": "C2/m", "share_of_atoms": 0.567, "formation_energy_eV_per_atom": -1.037, "structure_is_from": "the Materials Project"}, {"formula": "Rb3Tl2Cl9", "space_group": "R-3c", "share_of_atoms": 0.233, "formation_energy_eV_per_atom": -1.59, "structure_is_by_analogy": true}, {"formula": "TlCl3", "space_group": "C2/m", "share_of_atoms": 0.2, "formation_energy_eV_per_atom": -0.939, "structure_is_from": "the Materials Project"}], "energy_above_that_mixture_meV_per_atom": 50}, "notes_on_the_results": {"notes": ["DFT reaches this structure both by itself and after a learned potential has taken the relaxation's first steps. No distortion of lower symmetry was looked for, except any that an order of spins or orbitals brings, so the crystal may be unstable against one.", "Through its 6 Cl, Tl shares corners with 6 Hg. Through its 5 Cl, Hg shares an edge with 1 Hg, and corners with 3 Tl. That count leaves out Rb.", "No moments survive from a start with parallel spins.", "The band gap is indirect, from the zone-boundary point k = (0.5, 0, 0) to Γ. The least direct gap lies at Γ. Here k is in the reciprocal axes of the conventional cell."], "on_the_method": {"known_error": "On compounds with a large volume per atom in our tests, it missed measured formation enthalpies by 0.06 eV per atom and volumes by 1.7% on average. Its competing phases and elements may have used any of our builds. Put on one zero, their energies agreed within 0.13 meV per atom in nine of ten, but about one magnetic run in fifty ended in another state."}}, "run_times": {"relaxation_and_ground_state": ["The learned potential PET-MAD, first guess at the structure, which DFT may not use (12 atoms): 13 s on 4 vCPUs (AMD EPYC).", "r²SCAN+rVV10 single point, 2 runs (12 atoms, 32 k-points, spin-polarised): 7 to 8 s each on 16 vCPUs (Intel Xeon).", "r²SCAN+rVV10 single point (12 atoms, 18 k-points): 7 s on 4 vCPUs (Intel Xeon).", "r²SCAN+rVV10 relaxation, 4 runs (12 atoms): from 5 s (18 k-points, 2 steps) to 21 s (32 k-points, 10 steps) on 16 vCPUs (Intel Xeon), summing to 61 s.", "r²SCAN+rVV10 single point with band energies, 2 runs (12 atoms, 32 k-points): 7 s (bands at 14 k-points) and 38 s (bands at 113 k-points) on 16 vCPUs (Intel Xeon).", "r²SCAN+rVV10+SOC single point with band energies (12 atoms, 18 k-points, bands at 12 k-points): 13 s on 16 vCPUs (Intel Xeon).", "Together these used 37 vCPU-minutes."]}}